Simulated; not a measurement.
{"formula": "CrPd6Cu5", "space_group": "Cmmm", "property": "orbital make-up of the electronic states", "method": {"name": "r²SCAN, with Löwdin's projections of the states", "program": "our DFT code", "known_error": "In our tests on 61 crystals, our DFT code and VASP agreed within 0.05 eV on a centre and 1 point on a share nine times in ten, but another choice of orbitals often changes a share by 10 to 60% of itself, and typically moves a centre by 0.1 eV, or by 0.3 for an early metal's d and 0.7 for a metal's p."}, "notes": ["Our DFT code projects the states on free atoms' orbitals, made orthogonal by Löwdin's method, and our own script averages over energy, so counts and shares are approximate.", "A shell's centre is the mean energy of the middle 80% of its filled states, over all its element's atoms, and its marks are the means around their 10% and 90% points. Its count includes its share of the bonds, so a formally empty shell has one too.", "Energies are from the Fermi level, and states are counted down to −12 eV, or −17 for Cr 3d. A shell may have gaps between its marks, so its centre is a mean and needn't be a level. Weight in a distant band can pull a mark far out, and the centre too.", "Densities of states are of both spins, and are converged to about 5%, except beside narrow peaks and in dips. Those at the Fermi level are averaged over about 0.1 eV, so beside a steep edge they take in its tail.", "The rest of the states lies in shells that aren't named, such as most elements' outer s, or in no orbital, as between the atoms. Most metals' empty p shells aren't projected on, so their neighbours' counts and shares take in part of that weight.", "The remaining notes are on the crystal's structure and ground state.", "r²SCAN can give a metal moments that are too large, or that the real one lacks, and can choose the wrong order."], "structure": {"cell": {"a": 4.237, "b": 12.677, "c": 6.008}, "sites": [["Cr", "2a", 0, 0, 0], ["Pd", "4l", 0, 0.5, 0.2533], ["Pd", "8n", 0, 0.1672, 0.2514], ["Cu", "2d", 0, 0, 0.5], ["Cu", "4i", 0, 0.3331, 0], ["Cu", "4j", 0, 0.3338, 0.5]], "relaxed_in": "r²SCAN", "starting_structure": "a calculated one from the Alexandria database"}, "values": {"filled_shells": {"Cr 3d": {"electrons_per_atom": 4.8, "centre_eV": -1.91, "lower_mark_eV": -4.5, "upper_mark_eV": -0.3}, "Pd 4d": {"electrons_per_atom": 9.4, "centre_eV": -2.8, "lower_mark_eV": -4.7, "upper_mark_eV": -0.8}, "Cu 3d": {"electrons_per_atom": 9.8, "centre_eV": -2.12, "lower_mark_eV": -3.9, "upper_mark_eV": -0.9}}, "states_at_the_fermi_level_per_eV_per_atom": 0.44, "mean_states_per_eV_per_atom_in_ranges_from_the_fermi_level": {"−1.5 to 0 eV": 1.92, "−0.3 to 0 eV": 0.56, "0 to 0.3 eV": 0.4, "0 to 1.5 eV": 0.31}, "shares_at_the_fermi_level_percent": {"Pd 4d": 34, "Cr 3d": 29, "Cu 3d": 17, "the rest": 20}, "states_at_the_fermi_level_per_eV_per_atom_of_its_element": {"Cr 3d": 1.56, "Pd 4d": 0.3, "Cu 3d": 0.18}}, "ground_state": {"method": "r²SCAN", "program": "our DFT code", "energy_above_hull_meV_per_atom": 0, "magnetic_order": "antiferromagnetic"}, "notes_on_the_results": {"notes": ["Within 1.5 eV of the Fermi level the density of states, per eV and atom and averaged over about 0.1 eV, is highest (4.19) at the lower end of that range. Within 1.5 eV of the Fermi level it is lowest (0.22) at +0.70 eV."]}, "run_times": {"this_property": ["Our DFT code, r²SCAN single point with density of states (24 atoms, 6×6×6 k-mesh, 1,100-point k-mesh for the density of states, spin-polarised): 3.8 min on 16 vCPUs (AMD EPYC)."]}}